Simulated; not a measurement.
{"formula": "YPd2Sn2", "space_group": "P4/nmm", "property": "orbital make-up of the electronic states", "method": {"name": "r²SCAN, with Löwdin's projections of the states", "program": "our DFT code", "known_error": "In our tests on 61 crystals, our DFT code and VASP agreed within 0.05 eV on a centre and 1 point on a share nine times in ten, but another choice of orbitals often changes a share by 10 to 60% of itself, and typically moves a centre by 0.1 eV, or by 0.3 for an early metal's d and 0.7 for a metal's p."}, "notes": ["Our DFT code projects the states on free atoms' orbitals, made orthogonal by Löwdin's method, and our own script averages over energy, so counts and shares are approximate.", "A shell's centre is the mean energy of the middle 80% of its filled states, over all its element's atoms, and its marks are the means around their 10% and 90% points. Its count includes its share of the bonds, so a formally empty shell has one too.", "Energies are from the Fermi level, and states are counted down to −12 eV, or −17 for Y 4d, Sn 5s and Sn 5p. A shell may have gaps between its marks, so its centre is a mean and needn't be a level. Weight in a distant band can pull a mark far out, and the centre too.", "Densities of states are of both spins, and are converged to about 5%, except beside narrow peaks and in dips. Those at the Fermi level are averaged over about 0.1 eV, so beside a steep edge they take in its tail.", "The rest of the states lies in shells that aren't named, such as most elements' outer s, or in no orbital, as between the atoms. Most metals' empty p shells aren't projected on, so their neighbours' counts and shares take in part of that weight.", "The d shell of Y is wide enough to take in part of the neighbours' states, so its weight in the filled states and at the Fermi level can be too high.", "These states are calculated without spin–orbit coupling, which would split Sn 5p."], "caution": "The crystal's structure or ground state is in some doubt; see the notes after the results.", "structure": {"origin_choice": 2, "cell": {"a": 4.42, "c": 11.043}, "sites": [["Y", "2c", 0.25, 0.25, 0.2385], ["Pd", "2a", 0.75, 0.25, 0], ["Pd", "2c", 0.25, 0.25, 0.6369], ["Sn", "2b", 0.75, 0.25, 0.5], ["Sn", "2c", 0.25, 0.25, 0.8689]], "relaxed_in": "r²SCAN", "starting_structure": "a calculated one from the Alexandria database"}, "values": {"filled_shells": {"Y 4d": {"electrons_per_atom": 1.9, "centre_eV": -2.08, "lower_mark_eV": -6.5, "upper_mark_eV": -0.2}, "Pd 4d": {"electrons_per_atom": 9.3, "centre_eV": -3.51, "lower_mark_eV": -4.8, "upper_mark_eV": -2.0}, "Sn 5s": {"electrons_per_atom": 1.3, "centre_eV": -7.95, "lower_mark_eV": -9.9, "upper_mark_eV": -2.7}, "Sn 5p": {"electrons_per_atom": 2.8, "centre_eV": -3.19, "lower_mark_eV": -6.1, "upper_mark_eV": -0.6}}, "states_at_the_fermi_level_per_eV_per_atom": 0.49, "mean_states_per_eV_per_atom_in_ranges_from_the_fermi_level": {"−1.5 to 0 eV": 0.53, "−0.3 to 0 eV": 0.5, "0 to 0.3 eV": 0.46, "0 to 1.5 eV": 0.39}, "shares_at_the_fermi_level_percent": {"Sn 5p": 34, "Y 4d": 33, "Pd 4d": 21, "Sn 5s": 5, "the rest": 7}, "states_at_the_fermi_level_per_eV_per_atom_of_its_element": {"Y 4d": 0.82, "Pd 4d": 0.27, "Sn 5s": 0.06, "Sn 5p": 0.42}}, "ground_state": {"method": "r²SCAN", "program": "our DFT code", "energy_above_hull_meV_per_atom": 60, "magnetic_order": "none"}, "notes_on_the_results": {"notes": ["Within 1.5 eV of the Fermi level the density of states, per eV and atom and averaged over about 0.1 eV, is highest (0.61) at −0.60 eV. Within 1.5 eV of the Fermi level it is lowest (0.15) at the upper end of that range.", "The remaining notes are on the crystal's structure and ground state.", "Learned potentials relaxed some other structures of this formula and put them higher, and DFT didn't calculate them, so one may still be lower."]}, "run_times": {"this_property": ["Our DFT code, r²SCAN single point with density of states (10 atoms, 256 k-points, 1,350-point k-mesh for the density of states): 32 s on 16 vCPUs (Intel Xeon)."]}}